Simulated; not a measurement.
{"formula": "CuAlSeS", "space_group": "Cc", "property": "large polarons", "method": {"name": "r²SCAN, by Fröhlich's model and Feynman's solution of it, from the band masses, the Born charges and the vibrations at Γ", "program": "dft", "known_error": "In our tests on six simple semiconductors and halides, the electrons' coupling lay within 20% of the value that follows from measurements in five (listed by Devreese, arXiv:cond-mat/0004497) and was half of it in CuCl (whose measured phonon we took from memory), and holes, edges of d or f bands and compounds of Pb, Bi or Po weren't tested."}, "notes": ["Spin–orbit coupling is left out. Where an edge is made of the levels of Se, other than s levels, it can change that carrier's mass severalfold, and the other values change with the mass.", "Masses are in electron masses, at the polar phonons' energy from each band edge, and α is the Fröhlich coupling. The model leaves out short-range forces, which can trap a carrier whatever its α.", "The remaining notes are on the crystal's structure and ground state.", "r²SCAN puts Cu's and Ag's filled d levels too high, so such a compound's gap is typically 0.6 to 1.1 eV too narrow, and can close."], "values": {"electron_frohlich_coupling": 0.278, "electron_polaron_binding_meV": 13, "electron_polaron_mass_m_e": 0.21, "hole_frohlich_coupling": 0.584, "hole_polaron_binding_meV": 28, "hole_polaron_mass_m_e": 0.94, "mean_longitudinal_polar_phonon_meV": 47}, "structure": {"cell": {"a": 7.699, "b": 7.698, "c": 6.584, "beta": 125.29}, "sites": [["Cu", "4a", 0, 0.1403, 0], ["Al", "4a", 0.0209, 0.3812, 0.5003], ["Se", "4a", 0.1401, 0.1245, 0.7501], ["S", "4a", 0.1361, 0.3801, 0.2506]], "relaxed_in": "r²SCAN", "starting_structure": "a calculated one from the Open Quantum Materials Database"}, "ground_state": {"method": "r²SCAN", "program": "dft", "energy_above_hull_meV_per_atom": 5, "magnetic_order": "none"}, "notes_on_the_results": {"notes": ["ε∞ is 6.47 and ε₀ is 8.44, and 1/ε∞ − 1/ε₀, as a mean over directions, is 0.0360. The longitudinal polar modes that screen most lie between 24 and 58 meV.", "Electrons, at Γ: the conductivity mass is 0.20, and α uses ⟨√m⟩² = 0.20. Summed over the polar modes, α is 0.28, and with a mean phonon of 47 meV the length √(ħ/2mω) is 20.3 Å. The polaron is bound by 13.0 meV, and its mass is 0.21.", "Holes, at Γ: the conductivity mass is 0.83, and α uses ⟨√m⟩² = 0.88. Summed over the polar modes, α is 0.58, and with a mean phonon of 47 meV the length √(ħ/2mω) is 9.6 Å. The polaron is bound by 27.5 meV, and its mass is 0.94. With the band's anisotropy, the coupling adds to the polaron's mass, to first order, as α = 0.75 would in a round band. By direction and band, the masses run from about 0.30 to 2.2 or more, so one mass stands for them only roughly.", "Each band within 0.12 eV of an edge is calculated out to 0.4 Å⁻¹ from it, and interpolated smoothly between the calculated directions. The conductivity mass is from the carriers' mean squared speed in those bands, by Boltzmann's weights. Their kT is set to two fifths of the phonons' energy, so that a parabolic band's current would be carried at that energy.", "For the coupling and the range of masses, a band is taken as a parabola in each direction, which understates α and the polaron's mass where it flattens further out. Where it doesn't reach the phonons' energy, the parabola is fitted where it comes nearest to that, and is rough. In the coupling, a split-off band counts by its Boltzmann factor at 300 K, or is left out if it's over 0.04 eV away and flat in some direction. A polaron's mass is the conductivity mass times the factor that Feynman's whole solution gives for the ellipsoid that best fits its band."]}, "run_times": {"this_property": ["r²SCAN DFPT Γ-point phonons, permittivity and Born charges with their ground state (8 atoms, 100 k-points, further k-points of its own for the field's response): 51 s on 16 vCPUs (AMD EPYC).", "r²SCAN single point with band energies (8 atoms, 60 k-points, bands at 105 k-points): 23 s on 4 vCPUs (AMD EPYC).", "Together these used 15 vCPU-minutes."]}}